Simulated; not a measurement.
{"formula": "MnZr(AsO4)2", "space_group": "I-4m2", "property": "phonon spectrum", "method": {"name": "harmonic phonons by finite displacements in r²SCAN+U", "program": "The DFT code for the forces and phonopy 4.13 for the interpolation, with our own scripts for the force constants and sums", "known_error": "In our tests of r²SCAN on magnetic insulators, mostly with a U, the highest optical frequency at Γ, without any longitudinal shift, was typically 1% from the measured one and at worst 35% (17 crystals), and the entropy, which lacks the spins' part, up to 22% too low (4)."}, "notes": ["The force constants are from frozen waves at 5 distinct wavevectors, on a superlattice that is at least 11 Å across.", "Its magnetic state has less symmetry than its space group, as has any distortion that comes with it, which can split modes, and where it makes two kinds of one named point, the softer is listed.", "The LO–TO splitting is from Born charges and ε∞ found by perturbation theory with PBEsol+U, on the crystal as relaxed in PBEsol+U, with a U of 3.9 eV on Mn, so the longitudinal modes and the highest frequency are less sure than the rest.", "The optical frequencies at Γ are without the shift of the longitudinal modes.", "The sums over the modes are given whether or not the crystal survives to each temperature, and leave out anharmonicity, thermal expansion and the spins' part.", "An instability between the calculated wavevectors could be missed, as could a weak one to a uniform strain.", "The Debye temperature is that of a Debye spectrum with the same mean frequency, and can lie far from the usual one, which rests on the sound waves.", "The dispersion's lines are in the reciprocal axes of the conventional cell, and run from Γ up to the wave that doubles the primitive cell. A point with * is interpolated, which is least sure for the lowest branches, and can make a real mode imaginary. At ζ = 0 the longitudinal modes have their shift for that direction. The moments make some equivalent directions unlike. Each line is only one of those, and its indices don't say which.", "Wavevectors q are in the reciprocal axes of the conventional cell.", "The remaining notes are on the crystal's structure and ground state.", "In our tests on oxides of divalent Mn or Ni, the gap in r²SCAN with a U was mostly too narrow, by up to 1.8 eV.", "r²SCAN+U can choose the wrong magnetic order, or give one to a crystal that really has none."], "values": {"has_imaginary_modes": false, "highest_frequency_cm-1": 953, "optical_frequencies_at_gamma_cm-1": [89, 138, 138, 152, 152, 162, 213, 213, 220, 221, 246, 259, 259, 275, 318, 318, 324, 324, 354, 368, 437, 438, 438, 504, 507, 778, 778, 822, 822, 843, 843, 876, 922], "highest_longitudinal_frequency_at_gamma_cm-1": 925, "frequencies_at_zone_boundary_cm-1": {"q = (0, 0, 1)": [82, 82, 136, 138, 153, 153, 190, 190, 196, 201, 201, 213, 237, 257, 257, 266, 280, 288, 293, 293, 342, 342, 397, 445, 445, 462, 495, 495, 776, 776, 828, 829, 838, 892, 909, 933], "q = (1/2, 0, 1/2)": [91, 104, 118, 132, 138, 146, 164, 172, 202, 216, 216, 228, 238, 255, 256, 266, 271, 293, 304, 326, 359, 360, 396, 402, 421, 472, 497, 535, 780, 799, 821, 823, 847, 858, 904, 949], "q = (1/2, 1/2, 0)": [104, 115, 134, 147, 164, 164, 169, 180, 195, 195, 204, 210, 233, 236, 236, 250, 273, 288, 289, 313, 348, 386, 398, 414, 434, 487, 492, 501, 778, 804, 839, 844, 855, 880, 910, 920]}, "dispersion_cm-1": {"(ζ, 0, 0)": {"ζ = 0": [0, 0, 0, 89, 138, 138, 152, 155, 162, 213, 220, 221, 234, 246, 259, 275, 295, 318, 321, 324, 354, 368, 374, 437, 437, 441, 504, 507, 778, 816, 822, 843, 843, 876, 903, 922], "ζ = 1/2*": [57, 87, 133, 134, 154, 155, 171, 175, 181, 208, 212, 213, 234, 240, 247, 262, 270, 282, 309, 313, 346, 366, 400, 426, 444, 470, 497, 503, 778, 799, 826, 841, 848, 883, 910, 924], "ζ = 1": [82, 82, 136, 138, 153, 153, 190, 190, 196, 201, 201, 213, 237, 257, 257, 266, 280, 288, 293, 293, 342, 342, 397, 445, 445, 462, 495, 495, 776, 776, 828, 829, 838, 892, 909, 933]}, "(ζ, ζ, 0)": {"ζ = 0": [0, 0, 0, 89, 138, 138, 152, 155, 162, 213, 220, 221, 234, 246, 259, 275, 295, 318, 321, 324, 354, 368, 374, 437, 437, 441, 504, 507, 778, 816, 822, 843, 843, 876, 903, 922], "ζ = 1/4*": [62, 73, 103, 116, 140, 154, 161, 171, 174, 204, 213, 222, 229, 237, 251, 277, 281, 294, 303, 336, 337, 383, 398, 404, 440, 469, 498, 506, 779, 810, 826, 843, 853, 877, 906, 922], "ζ = 1/2": [104, 115, 134, 147, 164, 164, 169, 180, 195, 195, 204, 210, 233, 236, 236, 250, 273, 288, 289, 313, 348, 386, 398, 414, 434, 487, 492, 501, 778, 804, 839, 844, 855, 880, 910, 920]}, "(0, 0, ζ)": {"ζ = 0": [0, 0, 0, 89, 138, 138, 152, 152, 163, 213, 213, 220, 221, 259, 259, 260, 318, 318, 324, 324, 354, 361, 368, 437, 437, 474, 504, 536, 778, 778, 822, 822, 843, 875, 922, 925], "ζ = 1/2*": [84, 84, 104, 104, 132, 142, 142, 173, 192, 218, 232, 232, 233, 247, 257, 257, 288, 313, 313, 330, 357, 357, 377, 419, 419, 462, 501, 539, 779, 780, 820, 820, 842, 858, 906, 953], "ζ = 1": [82, 82, 136, 138, 153, 153, 190, 190, 196, 201, 201, 213, 237, 257, 257, 266, 280, 288, 293, 293, 342, 342, 397, 445, 445, 462, 495, 495, 776, 776, 828, 829, 838, 892, 909, 933]}}, "density_of_states": {"bin_width_cm-1": 50, "percent_of_modes": [0, 3, 11, 11, 13, 12, 7, 5, 6, 5, 3, 0, 0, 0, 0, 5, 9, 3, 5, 0]}, "mean_frequency_cm-1": 398, "mean_frequency_by_element_cm-1": {"Mn": 185, "Zr": 224, "As": 337, "O": 462}, "debye_temperature_of_the_mean_frequency_K": 764, "widest_gap_cm-1": 233, "branch_groups": [{"branches": 28, "range_cm-1": [0, 543], "kinetic_energy_percent": {"O": 61, "As": 18, "Mn": 11, "Zr": 11}}, {"branches": 6, "range_cm-1": [776, 892], "kinetic_energy_percent": {"O": 86, "As": 14}}, {"branches": 2, "range_cm-1": [903, 953], "kinetic_energy_percent": {"O": 91}}], "zero_point_energy_meV_per_atom": 74.0, "vibrational_free_energy_meV_per_atom": {"50 K": 74, "100 K": 73, "200 K": 64, "298 K": 49, "600 K": -34, "1000 K": -197}, "vibrational_entropy_J_per_K_mol_atoms": {"50 K": 0.9, "100 K": 4.2, "200 K": 11.9, "298 K": 18.5, "600 K": 32.9, "1000 K": 44.9}, "isochoric_heat_capacity_J_per_K_mol_atoms": {"50 K": 2.4, "100 K": 7.7, "200 K": 14.6, "298 K": 18.2, "600 K": 22.6, "1000 K": 24.0}, "isochoric_specific_heat_at_298_K_J_per_g_K": 0.515, "mean_on_site_force_constant_N_per_m": {"Mn": 126, "Zr": 324, "As": 784, "O": 270}, "rms_displacement_along_one_axis_at_298_K_Å": {"Mn": 0.077, "Zr": 0.06, "As": 0.062, "O": 0.09}, "rms_displacement_along_one_axis_at_0_K_Å": {"Mn": 0.043, "Zr": 0.032, "As": 0.033, "O": 0.059}, "rms_displacement_by_axis_at_298_K_Å": {"Mn": {"c": 0.076, "perpendicular to c": 0.078}, "Zr": {"c": 0.055, "perpendicular to c": 0.062}, "As": {"c": 0.053, "perpendicular to c": 0.066}, "O": {"c": 0.078, "perpendicular to c": 0.095}}}, "structure": {"cell": {"a": 6.79, "c": 6.148}, "sites": [["Mn", "2a", 0, 0, 0], ["Zr", "2c", 0, 0.5, 0.25], ["As", "2b", 0, 0, 0.5], ["As", "2d", 0, 0.5, 0.75], ["O", "8i", 0.191, 0, 0.6742], ["O", "8i", 0.3173, 0, 0.0628]], "relaxed_in": "r²SCAN+U (U = 1.7 eV on Mn)", "starting_structure": "a calculated one from the Alexandria database"}, "ground_state": {"method": "r²SCAN+U", "program": "dft", "energy_above_hull_meV_per_atom": 0, "magnetic_order": "antiferromagnetic"}, "notes_on_the_results": {"notes": ["The zone's boundary is listed only where a wave doubles the cell. The softest mode there has 35% of its kinetic energy on As, 24% on Zr, 22% on O and 19% on Mn, and moves the atoms mostly perpendicular to c. Mn moves furthest.", "The forces are those of its calculated antiferromagnetic order at 0 K."]}, "run_times": {"this_property": ["r²SCAN+U single point (24 atoms, 64 k-points, spin-polarised): 67 s on 4 vCPUs (AMD EPYC).", "r²SCAN+U single point, 86 runs (spin-polarised): from 18 s (24 atoms, 64 k-points) to 74 s (48 atoms, 32 k-points) on 16 vCPUs, summing to 60 min.", "PBEsol+U single point (24 atoms, 32 k-points, spin-polarised): 21 s on 4 vCPUs (AMD EPYC).", "PBEsol+U single point (24 atoms, 144 k-points, spin-polarised): 18 s on 16 vCPUs (AMD EPYC).", "PBEsol+U relaxation (24 atoms, 32 k-points, spin-polarised, 6 steps): 16 s on 16 vCPUs (AMD EPYC).", "PBEsol+U single point with band energies, 2 runs (24 atoms, 144 k-points, spin-polarised): 19 s (bands at 15 k-points) and 37 s (bands at 57 k-points) on 16 vCPUs (AMD EPYC).", "PBEsol+U DFPT permittivity and Born charges with their ground state (24 atoms, 48 k-points, further k-points of its own for the field's response, spin-polarised): 57 s on 16 vCPUs (AMD EPYC).", "phonopy, phonon spectrum and thermal properties from given force constants (12 atoms): 4 s on 4 vCPUs (AMD EPYC).", "phonopy, phonon density of states from given force constants (12 atoms): 3 s on 4 vCPUs (AMD EPYC).", "phonopy, phonon dispersion from given force constants (12 atoms): 2 s on 4 vCPUs (AMD EPYC).", "Together these used 17 vCPU-hours."]}}